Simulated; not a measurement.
{"title": "H(g) + F* → HF(g), at a surface C atom at a step's edge on otherwise H-covered 4H-SiC(0001) with bilayer steps", "sort": "abstraction by a radical", "process": "epitaxy on 4H-SiC from the vapour, or its doping, pretreatment or contamination", "equation": "H(g) + F* → HF(g)", "surface": "H-covered 4H-SiC(0001) with bilayer steps: the face that ends in Si, with a strip of the top bilayer, four zigzag chains wide, that runs along ⟨11-20⟩ and repeats every eight. The slab is two atomic layers thinner between the strips. The site is at the edge that ends in atoms with one dangling bond each. At the other edge, a top atom of Si is bonded to the lower terrace, and one of C bears two H. The terraces are far narrower than an off-axis wafer's, and only one of the polytype's two sorts of bilayer is on top. Each dangling bond bears H, except at the reacting site. The site is two neighbouring atoms of a step's edge (C and C), of which the first bears F and the second H. The step takes place at the first of those two atoms. In the equation, * marks a group on the surface.", "molecules": ["atomic hydrogen"], "series": [{"series": "abstraction by a radical, as the face changes (reaction: H(g) + F* → HF(g); crystal: 4H-SiC; cover of the other sites: H; other atom's group: H)", "what_changes": "the face", "here": "(0001) with bilayer steps, at a surface C atom at a step's edge"}, {"series": "abstraction by a radical, as the reaction changes (crystal: 4H-SiC; face: (0001) with bilayer steps; cover of the other sites: H; other atom's group: H; at a surface C atom at a step's edge)", "what_changes": "the reaction", "here": "H(g) + F* → HF(g)"}], "method": {"slab": "The slab has 6 atomic layers, and was built at the bulk's r²SCAN+rVV10 lattice constants. Its lowest two layers are held, as is the underside's ending of H. The top's reconstruction and cover were chosen, and weren't tested against others. For this record DFT relaxed all but the 96 held atoms of the slab's 224 (Si₈₀C₈₀H₆₃F), in a periodic cell of 12.30 by 21.30 Å at 90° (2.62 nm²) that is 22.5 Å high.", "dft": "Plane-wave PAW DFT in our DFT code, with a cutoff of 570 eV (around which the plane waves fade out), the single k-point (0.25, 0.25), Gaussian smearing of 0.02 eV and a dipole correction. Each gas is one molecule in a box, at the same cutoff. Structures were converged on r²SCAN+rVV10's own forces, to 0.03 eV/Å unless a doubt says otherwise, by our optimiser, in which a learned potential only chooses the next point. Each energy is then a single point with a search for lower electronic states, magnetic ones included. The values in HSE06-D3(BJ), rev-vdW-DF2, RPBE and ωB97M-V are such single points on r²SCAN+rVV10's structures, and not those methods' own minima or saddles. RPBE has no dispersion term, so can put a state that dispersion binds, as it does a large adsorbed molecule, far too high.", "search": "Paths were searched with the potential PET-MAD (PET-MAD-S 1.6, learned from r²SCAN without spin), with D3(BJ) added. From 1 choice of reacting atoms it relaxed 240 poses with the bonds half made, tried to climb from 48 of them to saddles, and drove the bonds from 78 other starts, and found 3 paths, repeats included. One of the lowest paths was then tried in DFT. Each saddle has a negative curvature in DFT, and was followed down on both sides. A lower path, or another reaction altogether, may exist. Any barrier between the gas and the path's start wasn't searched for in DFT.", "clusters": "A value “on a cluster” is the slab's in ωB97M-V, plus the named method's less ωB97M-V's on CH10FSi3, which is cut from each structure around the reacting atoms, with H on its 7 cut bonds. A gas is its own cluster. Those runs are our DFT code's, all-electron and scalar-relativistic, with the functionals in x2c-TZVPPall with added diffuse functions, and with no counterpoise correction. CCSD(T) is on restricted Hartree–Fock orbitals, with a frozen core and frozen natural orbitals, in x2c-TZVPPall, and MP2 adds the step to x2c-QZVPPall with diffuse functions, without extrapolating. Whatever the cluster leaves out, such as most of a molecule's binding by dispersion, stays the hybrid's. As a test of the cut, the change from r²SCAN+rVV10 to ωB97M-V in the barrier differs by 0.07 eV between cluster and slab, or 14% of that value.", "zero_point_terms": "They are harmonic, from the vibrations of 8 atoms at and around the reacting bonds, with all the others held. Each is for r²SCAN+rVV10's own states, and needn't suit a method whose value is between others.", "warnings": "The optimiser's points go through the program's interface for dynamics, which can warn of a trajectory's energy whenever the search jumps to an unrelated structure. A real change of electronic state at a given structure shows against its single point, and is then listed as a doubt."}, "known_errors": ["This sort of step missed our check against measurements. Against 3 measured activation energies for an H atom to take hydrogen from silicon or diamond, with zero-point terms added and the lowest of our mechanisms for each, r²SCAN+rVV10 was off by 0.15 eV on average (131% of their mean size), and too low in each. Most of that error is diamond's, as silicon has almost no barrier.", "In 94 random steps of this kind, a second search with two to four times the tries found a path more than 0.1 eV lower, or one with no barrier, in 6, where barriers averaged 1.0 eV. Six slower ones hadn't ended, and neither search can find a mechanism that wasn't among its routes.", "On our structures, mostly of non-metals, VASP's single points repeated 133 of r²SCAN+rVV10's barriers to 0.008 eV on average (1% of their mean size), and 159 reaction energies to 0.012 eV (1%). A finer k-mesh moved such values by under 0.01 eV on average (under 1%), and by 0.17 eV at most.", "Energies are electronic ones, extrapolated to no smearing, with no zero-point, thermal or entropy terms and no spin–orbit coupling. They hold for this slab and coverage, and the slab's size wasn't varied for this case."], "doubts": ["Some of these results are doubtful; see the notes after them."], "reacting_bonds": {"site_and_mechanism": "the radical bonds to the F atom", "bonds_to_form": ["H225–F223"], "bonds_to_break": ["C30–F223"]}, "outcome": "One saddle was found on the path.", "values": [{"quantity": "barrier", "definition": "The energy of the saddle less that of intermediate 1. That minimum lies above the reactants apart in ωB97M-V, so there the rise from the gas is larger.", "eV": {"r²SCAN+rVV10": 0.5, "CCSD(T) on a cluster": 0.8, "HSE06-D3(BJ)": 0.7, "rev-vdW-DF2": 0.4, "RPBE": 0.47, "ωB97M-V": 0.77}, "agreement": "The slab's 4 methods with dispersion span 0.37 eV, or 74% of r²SCAN+rVV10's value.", "zero_point_term_to_add_eV": {"r²SCAN+rVV10": 0.0}}, {"quantity": "saddle's energy from the gas", "definition": "The energy of the saddle less that of the reactants apart. It's negative where the saddle lies below the gas's level.", "eV": {"r²SCAN+rVV10": 0.43, "CCSD(T) on a cluster": 0.82, "HSE06-D3(BJ)": 0.67, "rev-vdW-DF2": 0.33, "RPBE": 0.57, "ωB97M-V": 0.81}, "agreement": "The slab's 4 methods with dispersion agree on the sign, and span 0.48 eV, or 112% of r²SCAN+rVV10's value. RPBE, without dispersion, has the same sign as r²SCAN+rVV10.", "zero_point_term_to_add_eV": {"r²SCAN+rVV10": 0.02}}, {"quantity": "reverse barrier", "definition": "The energy of the saddle less that of the path's end.", "eV": {"r²SCAN+rVV10": 2.49, "CCSD(T) on a cluster": 2.81, "HSE06-D3(BJ)": 2.67, "rev-vdW-DF2": 2.31, "RPBE": 2.57, "ωB97M-V": 2.71}, "agreement": "The slab's 4 methods with dispersion span 0.40 eV, or 16% of r²SCAN+rVV10's value.", "zero_point_term_to_add_eV": {"r²SCAN+rVV10": -0.19}}, {"quantity": "largest rise", "definition": "Each method's own largest rise from one state to a later one, between the reactants and the products, among the states that it calculated. In r²SCAN+rVV10 it's from intermediate 1 to the saddle.", "eV": {"r²SCAN+rVV10": 0.5, "CCSD(T) on a cluster": 0.82, "HSE06-D3(BJ)": 0.7, "rev-vdW-DF2": 0.4, "RPBE": 0.57, "ωB97M-V": 0.81}, "agreement": "The slab's 4 methods with dispersion span 0.41 eV, or 82% of r²SCAN+rVV10's value.", "zero_point_term_to_add_eV": {"r²SCAN+rVV10": 0.0}}, {"quantity": "adsorption energy", "definition": "The energy of intermediate 1 less that of the reactants apart. It's negative where the gas binds, before it reacts. Only places near the reacting sites were searched.", "eV": {"r²SCAN+rVV10": -0.07, "CCSD(T) on a cluster": 0.02, "HSE06-D3(BJ)": -0.03, "rev-vdW-DF2": -0.07, "RPBE": 0.09, "ωB97M-V": 0.04}, "agreement": "The slab's 4 methods with dispersion disagree on the sign, and span 0.11 eV. RPBE, without dispersion, has the opposite sign to r²SCAN+rVV10.", "zero_point_term_to_add_eV": {"r²SCAN+rVV10": 0.03}}, {"quantity": "reaction energy", "definition": "The energy of the products apart less that of the reactants apart. It's negative where the step releases energy. The surface after was relaxed from this path's end, and may not be in its lowest form.", "eV": {"r²SCAN+rVV10": -1.85, "CCSD(T) on a cluster": -1.84, "HSE06-D3(BJ)": -1.83, "rev-vdW-DF2": -1.8, "RPBE": -2.01, "ωB97M-V": -1.71}, "agreement": "The slab's 4 methods with dispersion agree on the sign, and span 0.14 eV, or 8% of r²SCAN+rVV10's value. RPBE, without dispersion, has the same sign as r²SCAN+rVV10.", "zero_point_term_to_add_eV": {"r²SCAN+rVV10": 0.18}}, {"quantity": "reaction energy before anything leaves", "definition": "The energy of the path's end less that of the reactants apart.", "eV": {"r²SCAN+rVV10": -2.06, "CCSD(T) on a cluster": -2.0, "HSE06-D3(BJ)": -2.01, "rev-vdW-DF2": -1.97, "RPBE": -2.0, "ωB97M-V": -1.89}, "agreement": "The slab's 4 methods with dispersion agree on the sign, and span 0.17 eV, or 8% of r²SCAN+rVV10's value. RPBE, without dispersion, has the same sign as r²SCAN+rVV10.", "zero_point_term_to_add_eV": {"r²SCAN+rVV10": 0.22}}, {"quantity": "desorption energy of what leaves", "definition": "The energy of the products apart less that of the path's end. It includes the surface's relaxation afterwards, and no barrier to it was searched for.", "eV": {"r²SCAN+rVV10": 0.21, "CCSD(T) on a cluster": 0.16, "HSE06-D3(BJ)": 0.17, "rev-vdW-DF2": 0.18, "RPBE": -0.01, "ωB97M-V": 0.18}, "agreement": "The slab's 4 methods with dispersion agree on the sign, and span 0.04 eV, or 19% of r²SCAN+rVV10's value.", "zero_point_term_to_add_eV": {"r²SCAN+rVV10": -0.04}}], "rate_constants": {"about": "log₁₀ of rates in s⁻¹ over one saddle at one site, by harmonic transition-state theory. Each takes its method's energies, and r²SCAN+rVV10's quantum vibrations of the atoms that the zero-point terms cover, with those under 50 cm⁻¹ raised to that. The spread is that of the methods with dispersion. It isn't the whole error, since tunnelling, other paths, anharmonic motion and the other atoms' entropy are left out. None is given where a barrier is too low for the theory, or from a molecule that the method binds by under 3kT. They haven't been checked against measurements, and aren't rates of growth or etching.", "tables": [{"of": "From the gas over the saddle. It's for a free site and an ideal gas at 1 Torr, and holds while adsorbed molecules mostly desorb again. None is given where they would mostly fill the site.", "rates": [{"celsius": 1100, "log10_per_second": {"r²SCAN+rVV10": 4.0, "CCSD(T) on a cluster": 2.6, "HSE06-D3(BJ)": 3.1, "rev-vdW-DF2": 4.4, "RPBE": 3.5, "ωB97M-V": 2.6}, "spread_in_decades": 1.8}, {"celsius": 1350, "log10_per_second": {"r²SCAN+rVV10": 4.3, "CCSD(T) on a cluster": 3.1, "HSE06-D3(BJ)": 3.6, "rev-vdW-DF2": 4.6, "RPBE": 3.9, "ωB97M-V": 3.1}, "spread_in_decades": 1.5}, {"celsius": 1600, "log10_per_second": {"r²SCAN+rVV10": 4.5, "CCSD(T) on a cluster": 3.5, "HSE06-D3(BJ)": 3.9, "rev-vdW-DF2": 4.8, "RPBE": 4.1, "ωB97M-V": 3.5}, "spread_in_decades": 1.3}]}]}, "notes": ["Where two minima follow each other on the path, the saddle between them wasn't located. They can differ in conformation or in bonding.", "In the potential, 3 of the 3 paths that were found reached the product with no saddle."], "states": {"about": "All of these are r²SCAN+rVV10's, unless a key names another method. An atom's number is its place in the cell, and a bonded neighbour is any atom within about 1.3 times the sum of the covalent radii, which at a saddle can be a mere contact. Energies count from the surface before the step, with any arriving gas far away. An imaginary wavenumber is from DFT's curvature along a direction that the optimiser's model gave, so its size is a lower limit. Stiff vibrations are the harmonic ones above 1300 cm⁻¹, of the atoms around the reacting bonds alone. Bader's charges are left out where their basins were doubtful, and on a slab with covalent bonds between like atoms, where their signs can mislead. Löwdin's are on another scale, and are too positive by the electrons that their orbitals miss, as their mean shows. Atoms' moments are Hirshfeld's. A slab's gap and edges are those of the whole thin slab at its k-points, surface states and underside included, so they aren't the material's own. Those points omit Γ, so they can overstate even the slab's gap, and serve only to compare states. Where a molecule has no bound empty level, its LUMO is a state of its box. The dipole is the whole cell's, and is positive where its positive end is on top.", "in_order": [{"state": "the surface before the step", "is": "a minimum", "lengths_Å": {"C30–F223": 1.45}, "stiff_vibrations_per_cm": [2185, 2193], "bonded_neighbours_Å": {"C30": "F223 1.45, Si15 1.89, Si14 1.89, Si46 1.90", "F223": "C30 1.45"}, "loewdin_charges_e": {"C30": -0.44, "F223": -0.31, "mean of all atoms": 0.04}, "gap_eV": {"r²SCAN+rVV10": 3.35, "HSE06-D3(BJ)": 3.97}, "band_edges_from_the_vacuum_eV": {"r²SCAN+rVV10": {"highest_filled": -6.0, "lowest_empty": -2.65}, "HSE06-D3(BJ)": {"highest_filled": -6.38, "lowest_empty": -2.41}}, "dipole_e_Å": -2.45}, {"state": "the arriving gas", "is": "an atom of H", "bonded_neighbours_Å": {"H225": "none"}, "loewdin_charges_e": {"H225": 0.0, "mean of all atoms": 0.0}, "moments_muB": {"molecule": 1.0, "H225": 1.0}}, {"state": "the path's start", "is": "a minimum", "energy_eV": -0.05, "lengths_Å": {"H225–F223": 2.88, "C30–F223": 1.45}}, {"state": "intermediate 1", "is": "a minimum", "energy_eV": -0.07, "lengths_Å": {"H225–F223": 2.63, "C30–F223": 1.45}, "stiff_vibrations_per_cm": [2185, 2192], "bonded_neighbours_Å": {"C30": "F223 1.45, Si14 1.89, Si15 1.89, Si46 1.90", "F223": "C30 1.45", "H225": "none"}, "loewdin_charges_e": {"C30": -0.45, "F223": -0.31, "H225": -0.01, "mean of all atoms": 0.04}, "moments_muB": {"cell": 1.0, "H225": 0.86}, "gap_eV": {"r²SCAN+rVV10": 3.29, "HSE06-D3(BJ)": 3.97}, "dipole_e_Å": -2.47}, {"state": "the saddle", "is": "a saddle", "energy_eV": 0.43, "lengths_Å": {"H225–F223": 1.4, "C30–F223": 1.67}, "angles_deg": {"C30–F223–H225": 178}, "imaginary_wavenumber_per_cm": 1193, "stiff_vibrations_per_cm": [2192, 2199], "bonded_neighbours_Å": {"C30": "F223 1.67, Si15 1.87, Si14 1.87, Si46 1.88", "F223": "C30 1.67", "H225": "none"}, "loewdin_charges_e": {"C30": -0.55, "F223": -0.34, "H225": 0.09, "mean of all atoms": 0.04}, "moments_muB": {"cell": 1.0, "H225": 0.59, "C30": 0.2}, "gap_eV": {"r²SCAN+rVV10": 2.48, "HSE06-D3(BJ)": 3.03}, "dipole_e_Å": -2.47}, {"state": "the path's end", "is": "a minimum", "energy_eV": -2.06, "lengths_Å": {"H225–F223": 0.93, "C30–F223": 3.12}, "stiff_vibrations_per_cm": [2190, 2207, 3867], "bonded_neighbours_Å": {"C30": "Si46 1.84, Si15 1.85, Si14 1.85", "F223": "H225 0.93", "H225": "F223 0.93"}, "loewdin_charges_e": {"C30": -0.78, "F223": -0.45, "H225": 0.49, "mean of all atoms": 0.04}, "moments_muB": {"cell": 1.0, "C30": 0.6}, "gap_eV": {"r²SCAN+rVV10": 1.72, "HSE06-D3(BJ)": 2.42}, "dipole_e_Å": -2.62}, {"state": "the surface after the step", "is": "a minimum", "stiff_vibrations_per_cm": [2178, 2186], "bonded_neighbours_Å": {"C30": "Si14 1.85, Si15 1.85, Si46 1.85"}, "loewdin_charges_e": {"C30": -0.78, "mean of all atoms": 0.04}, "moments_muB": {"cell": 1.0, "C30": 0.61}, "gap_eV": {"r²SCAN+rVV10": 1.69, "HSE06-D3(BJ)": 2.38}, "band_edges_from_the_vacuum_eV": {"r²SCAN+rVV10": {"highest_filled": -5.94, "lowest_empty": -4.25}, "HSE06-D3(BJ)": {"highest_filled": -6.32, "lowest_empty": -3.94}}, "dipole_e_Å": -2.4}, {"state": "the leaving gas", "is": "a molecule of HF", "lengths_Å": {"H225–F223": 0.92}, "stiff_vibrations_per_cm": [4093], "bonded_neighbours_Å": {"F223": "H225 0.92", "H225": "F223 0.92"}, "loewdin_charges_e": {"F223": -0.46, "H225": 0.53, "mean of all atoms": 0.04}, "homo_lumo_gap_eV": {"r²SCAN+rVV10": 9.74, "HSE06-D3(BJ)": 10.74}}]}, "structures": {"about": "Positions in Å of the reacting groups and the atoms that hold them, with the vacuum along +z. The slab is periodic in its plane, so two bonded atoms may be printed a cell apart. The minima and saddles are r²SCAN+rVV10's.", "the path's start": "Si14 3.05 8.74 12.76; Si15 6.17 8.74 12.76; C30 4.61 9.59 12.12; Si46 4.61 9.75 10.23; F223 4.61 10.92 12.71; H225 4.64 10.23 15.51", "the saddle": "Si14 3.05 8.75 12.76; Si15 6.17 8.74 12.76; C30 4.61 9.52 12.09; Si46 4.61 9.75 10.23; F223 4.61 11.01 12.86; H225 4.65 12.23 13.53", "the path's end": "Si14 3.06 8.78 12.77; Si15 6.16 8.78 12.76; C30 4.61 9.50 12.06; Si46 4.61 9.75 10.23; F223 3.57 11.66 14.05; H225 3.66 12.01 13.19"}, "notes_on_the_results": {"doubts": ["One of the potential's lowest adsorbed complexes reacted as DFT relaxed it, by this step or another, so there may be a way with no barrier, or a deeper well before the saddle."]}, "run_times": ["relaxations with the learned potential PET-MAD and D3(BJ) (224 atoms): 79 s on 8 vCPUs (AMD EPYC).", "search for the step's paths with the learned potential PET-MAD and D3(BJ), 2 runs (225 atoms): 5,595 to 10,753 s each on 16 vCPUs (AMD EPYC, Intel Xeon).", "search for the lowest product with the learned potential PET-MAD and D3(BJ) (225 atoms): 304 s on 16 vCPUs (AMD EPYC).", "r²SCAN+rVV10 relaxation in our DFT code, with the learned potential PET-MAD choosing the steps, 6 runs (223 to 225 atoms): 137 to 1,622 s each on 16 vCPUs (AMD EPYC, Intel Xeon).", "r²SCAN+rVV10 single point in our DFT code, with a search for lower electronic states, 10 runs (223 to 225 atoms): 166 to 711 s each on 16 vCPUs (AMD EPYC, Intel Xeon).", "r²SCAN+rVV10 relaxation of a molecule in our DFT code, with the learned potential PET-MAD choosing the steps, 3 runs (1 to 2 atoms): 25 to 53 s each on 8 vCPUs (AMD EPYC, Intel Xeon).", "r²SCAN+rVV10 single point of a molecule in our DFT code, with a search for lower electronic states, 3 runs (1 to 2 atoms): 29 to 44 s each on 8 vCPUs (AMD EPYC, Intel Xeon).", "rev-vdW-DF2 single point of a molecule in our DFT code, with a search for lower electronic states, 3 runs (1 to 2 atoms): 22 to 28 s each on 8 vCPUs (AMD EPYC, Intel Xeon).", "RPBE single point of a molecule in our DFT code, with a search for lower electronic states, 3 runs (1 to 2 atoms): 12 to 19 s each on 8 vCPUs (AMD EPYC, Intel Xeon).", "HSE06-D3(BJ) single point of a molecule in our DFT code, with a search for lower electronic states, 3 runs (1 to 2 atoms): 15 to 20 s each on 8 vCPUs (AMD EPYC, Intel Xeon).", "ωB97M-V single point of a molecule in our DFT code, with a search for lower electronic states, 3 runs (1 to 2 atoms): 34 to 63 s each on 8 vCPUs (AMD EPYC, Intel Xeon).", "rev-vdW-DF2 single point in our DFT code, with a search for lower electronic states, 3 runs (223 to 224 atoms): 114 to 131 s each on 16 vCPUs (AMD EPYC).", "RPBE single point in our DFT code, with a search for lower electronic states, 3 runs (223 to 224 atoms): 111 to 164 s each on 16 vCPUs (AMD EPYC).", "HSE06-D3(BJ) single point in our DFT code, with a search for lower electronic states, 3 runs (223 to 224 atoms): 26 to 28 s each on one H200.", "ωB97M-V single point in our DFT code, with a search for lower electronic states, 3 runs (223 to 224 atoms): 89 to 104 s each on one H200.", "r²SCAN+rVV10 force constants by finite differences in our DFT code, 7 runs (223 to 225 atoms): 671 to 5,808 s each on 16 vCPUs (AMD EPYC, Intel Xeon).", "r²SCAN+rVV10 force constants by finite differences in our DFT code, 3 runs (1 to 2 atoms): 40 to 52 s each on 8 vCPUs (AMD EPYC, Intel Xeon).", "r²SCAN+rVV10 search for saddles and their ends in our DFT code, with the learned potential PET-MAD choosing the steps (225 atoms): 4,170 s on 16 vCPUs (AMD EPYC).", "rev-vdW-DF2 single points on 4 structures in our DFT code, with a search for lower electronic states (225 atoms): 511 s on 16 vCPUs (AMD EPYC).", "RPBE single points on 4 structures in our DFT code, with a search for lower electronic states (225 atoms): 444 s on 16 vCPUs (AMD EPYC).", "HSE06-D3(BJ) single points on 4 structures in our DFT code, with a search for lower electronic states (225 atoms): 97 s on one H200.", "ωB97M-V single points on 4 structures in our DFT code, with a search for lower electronic states (225 atoms): 436 s on one H200.", "single points of a molecule or a capped cluster in HSE06-D3(BJ), ωB97M-V, r²SCAN+rVV10, in a triple-zeta basis, in our DFT code, 7 runs (1 to 15 atoms): 3 to 39 s each on 8 vCPUs (AMD EPYC, Intel Xeon).", "CCSD(T) of a molecule or a capped cluster in a triple-zeta basis, with MP2 in a quadruple-zeta one, in our DFT code, 7 runs (1 to 15 atoms): 2 to 1,163 s each on 8 vCPUs (AMD EPYC, Intel Xeon)."]}